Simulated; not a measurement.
{"formula": "Al4CON2", "space_group": "I-42m", "property": "band gap", "method": {"name": "HSE06, without phonons or spin–orbit coupling, but for the values that name the coupling", "program": "dft", "known_error": "In our tests on 150 semiconductors to which it gave 1 to 4 eV, HSE06 missed the measured gap by 0.3 eV on average, and was up to about 1 eV too narrow in ionic ones."}, "notes": ["Coordinates of k are in the reciprocal axes of the conventional cell."], "structure": {"cell": {"a": 4.391, "c": 8.96}, "sites": [["Al", "8i", 0.2441, 0.2441, 0.1277], ["C", "2a", 0, 0, 0], ["O", "2b", 0, 0, 0.5], ["N", "4d", 0, 0.5, 0.25]], "relaxed_in": "r²SCAN", "starting_structure": "a calculated one from the Alexandria database"}, "values": {"band_gap_eV": 3.02, "gap_type": "indirect", "valence_top_at": "zone-boundary point k = (0.5, 0.5, 0)", "conduction_bottom_at": "zone-boundary point k = (0, 0, 1)", "least_direct_gap_eV": 3.59, "least_direct_gap_at": "zone-boundary point k = (0, 0, 1)", "band_gap_with_spin_orbit_eV": 3.02}, "ground_state": {"method": "r²SCAN", "program": "dft", "energy_above_hull_meV_per_atom": 72, "band_gap_eV": 2.48, "magnetic_order": "none"}, "notes_on_the_results": {"notes": ["Spin–orbit coupling doesn't change the gap in r²SCAN on this structure, and so is taken not to change HSE06's."]}, "run_times": {"this_property": ["HSE06 single point with band energies (8 atoms, 147 k-points, bands at 3 k-points): 8 s on 16 vCPUs (AMD EPYC).", "r²SCAN+SOC single point with band energies (8 atoms, 128 k-points, with a search for the band edges over many further k-points): 8 s on 16 vCPUs (AMD EPYC).", "Together these used 4.3 vCPU-minutes.", "Of these, the runs added for a study of the band edges with spin–orbit coupling (methods run: r²SCAN+SOC) used 2.1 vCPU-minutes.", "A calculation may also rest on runs that weren't added for it."]}}